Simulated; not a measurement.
{"formula": "Sc4TiO4Se4", "space_group": "C2/m", "property": "electric field gradients and quadrupole couplings", "method": {"name": "r²SCAN", "program": "dft", "known_error": "In our tests on 74 crystals, 83 quadrupole couplings of various elements lay typically 10% from the measured ones, and within 25% four times in five, though small ones can be far off."}, "notes": ["The gradients are for atoms at rest. Vzz is the tensor's principal value of largest size. A coupling is the size of eQVzz/h, for the isotope's tabulated quadrupole moment Q (Stone, IAEA, INDC(NDS)-0833, 2021). A site's number counts its element's sites in the structure's order."], "caution": "Some of these results are doubtful; see the notes after them.", "values": {"sites": {"Sc1": {"Vzz_1e21_V_per_m2": 3.04, "asymmetry": 1.0, "isotope": "45Sc", "quadrupole_coupling_size_MHz": 16.2, "highest_NQR_line_MHz": 3.1}, "Sc2": {"Vzz_1e21_V_per_m2": 4.37, "asymmetry": 0.09, "Vzz_axis": "at 76° to its shortest bond (to O)", "isotope": "45Sc", "quadrupole_coupling_size_MHz": 23.2, "highest_NQR_line_MHz": 4.97}, "Ti": {"Vzz_1e21_V_per_m2": -8.04, "asymmetry": 0.31, "isotope": "49Ti", "quadrupole_coupling_size_MHz": 48.0, "highest_NQR_line_MHz": 10.2}, "O1": {"Vzz_1e21_V_per_m2": -1.19, "asymmetry": 0.6, "isotope": "17O", "quadrupole_coupling_size_MHz": 0.736, "highest_NQR_line_MHz": 0.208}, "O2": {"Vzz_1e21_V_per_m2": 1.08, "asymmetry": 0.39, "isotope": "17O", "quadrupole_coupling_size_MHz": 0.669, "highest_NQR_line_MHz": 0.195}, "Se1": {"Vzz_1e21_V_per_m2": -3.68, "asymmetry": 0.61}, "Se2": {"Vzz_1e21_V_per_m2": -5.86, "asymmetry": 0.42}}}, "structure": {"cell": {"a": 14.874, "b": 3.518, "c": 9.244, "beta": 117.34}, "sites": [["Sc", "4i", 0.2201, 0, 0.3354], ["Sc", "4i", 0.4705, 0, 0.6617], ["Ti", "2a", 0, 0, 0], ["O", "4i", 0.0542, 0, 0.2337], ["O", "4i", 0.3157, 0, 0.5876], ["Se", "4i", 0.1167, 0, 0.6348], ["Se", "4i", 0.3694, 0, 0.9836]], "relaxed_in": "r²SCAN", "starting_structure": "a calculated one from the Open Quantum Materials Database"}, "ground_state": {"method": "r²SCAN", "program": "dft", "energy_above_hull_meV_per_atom": 47, "magnetic_order": "none"}, "notes_on_the_results": {"notes": ["Where the asymmetry is near 1, Vzz's sign and axis say little.", "The remaining notes are on the crystal's structure and ground state.", "In r²SCAN, a gap as narrow as this crystal's is often half the real one, or less."]}, "run_times": {"this_property": ["r²SCAN single point with electric field gradients (13 atoms, 192 k-points): 23 s on 4 vCPUs (AMD EPYC)."]}}